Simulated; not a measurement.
{"formula": "YTiTaO6", "space_group": "P-31c", "property": "effective masses", "method": {"name": "r²SCAN without spin–orbit coupling or phonons, as the bare bands' conductivity masses, averaged over each edge's carriers at 300 K", "program": "The DFT code and BoltzTraP2 26.3.1"}, "notes": ["A carrier's mass is the harmonic mean over directions.", "The distance to the next band is the least at one k-point, among the states within 0.1 eV of the edge.", "Coordinates of k are in the reciprocal axes of the conventional cell.", "The remaining notes are on the crystal's structure and ground state.", "In a wide-gap oxide of Ti, V, Nb, Ta, Mo or W, the gap in r²SCAN is typically 0 to 15% below the measured edge of absorption, by our tests."], "caution": "Some of these results are doubtful; see the notes after them.", "structure": {"cell": {"a": 5.166, "c": 9.679}, "sites": [["Y", "2b", 0, 0, 0], ["Ti", "2c", "1/3", "2/3", 0.25], ["Ta", "2d", "2/3", "1/3", 0.25], ["O", "12i", 0.0032, 0.3621, 0.1395]], "relaxed_in": "r²SCAN", "starting_structure": "a calculated one from the Alexandria database"}, "values": {"electron_mass_mₑ": 5.6, "electron_masses_by_direction_mₑ": {"in the ab plane": 5.0, "along c": 7.3}, "electron_density_of_states_mass_mₑ": 8.9, "effective_density_of_conduction_states_at_300_K_per_cm3": 6.7e+20, "conduction_bottom_at": "M", "distance_to_the_next_conduction_band_eV": 0.0, "hole_mass_mₑ": 2.7, "hole_masses_by_direction_mₑ": {"in the ab plane": 4.2, "along c": 1.6}, "hole_density_of_states_mass_mₑ": 8.0, "effective_density_of_valence_states_at_300_K_per_cm3": 5.7e+20, "valence_top_at": "near k = (0.33, 0, 0)", "distance_to_the_next_valence_band_eV": 0.0}, "ground_state": {"method": "r²SCAN", "program": "dft", "energy_above_hull_meV_per_atom": 34, "magnetic_order": "none"}, "notes_on_the_results": {"notes": ["The remaining notes are on the crystal's structure and ground state.", "The crystal lies 34 meV per atom above another structure of this formula, one built by analogy with a form of HoTiTaO₆, in space group P2_1/c."], "on_the_method": {"known_error": "We have no test on bands as narrow as its electrons', whose masses depend strongly on the functional, and whose real carriers often hop as small polarons, while in our tests the holes' masses of nine semiconductors were 13% off HSE06's."}}, "run_times": {"this_property": ["r²SCAN single point with band energies, 2 runs (18 atoms, 48 k-points): 7 s (bands at 1 k-point) and 13 s (bands at 40 k-points) on 4 vCPUs (Intel Xeon).", "r²SCAN single point with band energies, 4 runs (18 atoms, 48 k-points): from 17 s (bands at 250 k-points) to 28 s (bands at 320 k-points) on 16 vCPUs (Intel Xeon), summing to 89 s.", "BoltzTraP2, band interpolation and Boltzmann transport (18 atoms, 14 bands, 438 irreducible k-points): 11 s on 4 vCPUs (AMD EPYC).", "Together these used 26 vCPU-minutes."]}}